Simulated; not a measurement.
{"formula": "Fe3V2W(PO4)6", "space_group": "R3", "property": "band gap and magnetic moments under pressure", "method": {"name": "r²SCAN+U (U = 2.5 eV on Fe, 1 eV on V and 3 eV on W), from cells of slightly less and more volume with the shape and atoms relaxed, at 0 K", "program": "dft", "known_error": "In our tests of r²SCAN on nine mostly stiff crystals without moments, the gap's dE/d ln V was on average 1.0 eV from the measured one and its dE/dP 7 meV per GPa, though a soft crystal's error per GPa can be many times that, and those tests say nothing of a magnet's slopes."}, "notes": ["The slopes leave out spin–orbit coupling, which can change them.", "The remaining notes are on the crystal's structure and ground state.", "The gap in r²SCAN+U may be too narrow, but a U on Mo or W can also open a gap in a crystal that is really a metal.", "The magnetic orders were compared without spin–orbit coupling, which is strong on W, and can change which is lowest.", "r²SCAN+U can choose the wrong magnetic order, or give one to a crystal that really has none."], "caution": "Some of these results are doubtful; see the notes after them.", "structure": {"cell": {"a": 8.618, "c": 20.6}, "sites": [["Fe", "3a", 0, 0, 0], ["Fe", "3a", 0, 0, 0.2128], ["Fe", "3a", 0, 0, 0.4996], ["V", "3a", 0, 0, 0.3567], ["V", "3a", 0, 0, 0.8572], ["W", "3a", 0, 0, 0.7128], ["P", "9b", 0.005, 0.7113, 0.1054], ["P", "9b", 0.0365, 0.3689, 0.271], ["O", "9b", 0.0095, 0.198, 0.667], ["O", "9b", 0.0134, 0.8318, 0.7772], ["O", "9b", 0.0203, 0.1856, 0.2824], ["O", "9b", 0.1366, 0.668, 0.8338], ["O", "9b", 0.1413, 0.6741, 0.711], ["O", "9b", 0.1439, 0.4665, 0.2123], ["O", "9b", 0.1665, 0.4827, 0.5982], ["O", "9b", 0.1673, 0.6843, 0.0983]], "relaxed_in": "r²SCAN+U (U = 2.5 eV on Fe, 1 eV on V and 3 eV on W)", "starting_structure": "a calculated one from the Alexandria database"}, "values": {"gap_slope_with_pressure_meV_per_GPa": -7.3, "gap_slope_with_log_volume_eV": 1.03, "least_direct_gap_slope_with_log_volume_eV": 0.93, "log_moment_slope_with_log_volume": 0.22, "hydrostatic_bulk_modulus_GPa": 141}, "ground_state": {"method": "r²SCAN+U", "program": "dft", "energy_above_hull_meV_per_atom": 61, "band_gap_eV": 0.83, "band_gap_with_spin_orbit_eV": 0.72, "magnetic_order": "ferrimagnetic"}, "notes_on_the_results": {"notes": ["With 2% less and more volume (steps of 0.02 in ln V), and the shape and atoms relaxed, in the same magnetic order, the pressure changes by +2.95 and −2.69 GPa, which is a bulk modulus of 141 GPa. Each 1% of volume changes a by 0.26% and c by 0.48%.", "The r²SCAN+U gap changes by −21 meV when squeezed and by +21 meV when stretched, so dE/d ln V is 1.03 eV and dE/dP is −7.3 meV per GPa.", "The least direct gap changes by −19 meV when squeezed and by +18 meV when stretched, so its dE/d ln V is 0.93 eV and its dE/dP is −6.6 meV per GPa.", "The integral of the spin density's size, which is 0.59 μB per atom, changes by −0.46% when squeezed and by +0.42% when stretched, so d ln m/d ln V is 0.22. The net moment doesn't change.", "A slope of under 1 eV in the volume is within the method's error, so even its sign is unsure.", "The remaining notes are on the crystal's structure and ground state.", "The ground state's band edges weren't searched for again with spin–orbit coupling, so its gap with that may be too wide."]}, "run_times": {"this_property": ["r²SCAN+U relaxation in a fixed cell, 5 runs (36 atoms, 98 k-points, spin-polarised): from 1.9 min (2 steps) to 3.4 min (6 steps) on 16 vCPUs (Intel Xeon), summing to 14 min.", "r²SCAN+U single point with band energies, 3 runs (36 atoms, 98 k-points, bands at 33 k-points, spin-polarised): 59 s to 2.0 min each on 16 vCPUs (Intel Xeon), summing to 4.6 min.", "Together these used 4.9 vCPU-hours."]}}